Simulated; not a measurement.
{"formula": "LiPd", "space_group": "Pm-3m", "property": "relaxed structure and formation energy", "method": {"name": "r²SCAN", "program": "dft", "known_error": "On alloys and other crystals with few anions or none in our tests, it missed measured formation enthalpies by 0.05 eV per atom and volumes by 1.5% on average. Its competing phases and elements may have used one too. Put on one zero, their energies agreed within 0.13 meV per atom in nine of ten, but about one magnetic run in fifty ended in another state."}, "notes": ["A learned potential took the relaxation's first steps, and DFT finished it. No distortion of lower symmetry was looked for, except any that an order of spins or orbitals brings, so the crystal may be unstable against one.", "The hull is built from a list of measured and predicted phases of these elements, in the same method. Most of those were relaxed by a learned potential and then loosely by DFT, which in a few left the potential's cell as it was.", "In our tests the cohesive energies of 22 transition metals missed by 0.4 eV per atom on average, and a compound carries its elements' errors in proportion.", "The states at the Fermi level are averaged over about 0.1 eV.", "The formation energy is relative to bcc Li and fcc Pd (ferromagnetic in r²SCAN, unlike the real metal; the moments lower it by about 10 meV per atom).", "A real form can lie above another if it is made at high pressure or temperature. DFT can also misrank two forms, as r²SCAN puts rutile above anatase, and hcp Co above bcc."], "structure": {"cell": {"a": 2.96}, "sites": [["Li", "1a", 0, 0, 0], ["Pd", "1b", 0.5, 0.5, 0.5]], "relaxed_in": "r²SCAN", "before_relaxation": {"source": "a measured one from the Crystallography Open Database", "space_group": "Pm-3m", "cell": {"a": 2.977}, "sites": [["Li", "1a", 0, 0, 0], ["Pd", "1b", 0.5, 0.5, 0.5]]}}, "values": {"formation_energy_eV_per_atom": -0.39, "energy_above_hull_meV_per_atom": 23, "cohesive_energy_eV_per_atom": 3.23, "band_gap_eV": 0.0, "states_at_fermi_level_per_eV_per_atom": 0.28, "unenhanced_sommerfeld_coefficient_mJ_per_K2_per_mol_of_atoms": 0.67, "density_g_per_cm3": 7.26, "volume_Å3_per_atom": 12.96, "magnetic_order": "none", "dimensions_of_bonding": 3, "is_polar": false, "nearest_neighbours_Å": {"Li–Pd": 2.56}, "neighbours": {"Li": "8 Pd at 2.56 Å and 6 Li at 2.96 Å", "Pd": "8 Li at 2.56 Å and 6 Pd at 2.96 Å"}, "lowest_mixture_of_other_formulas": [{"formula": "Li4Pd3", "space_group": "I4/mmm", "share_of_atoms": 0.636, "formation_energy_eV_per_atom": -0.363, "structure_is_from": "Alexandria"}, {"formula": "Li3Pd5", "space_group": "R-3m", "share_of_atoms": 0.364, "formation_energy_eV_per_atom": -0.371, "structure_is_by_analogy": true}], "energy_above_that_mixture_meV_per_atom": -24}, "measured": ["Measured at an unlisted temperature: a = 2.977 Å (Journal of the Less-Common Metals 48, 345, 1976; COD 1539571). The relaxed volume is 1.7% smaller.", "Measured: volume 13.19 Å³/atom (diffraction).", "Measured: volume 13.31 Å³/atom (diffraction)."], "notes_on_the_results": {"notes": ["The crystal lies 23 meV per atom above another structure of this formula, a measured one (COD 1540314) in space group P-6m2. That structure has a formation energy of −0.413 eV per atom and 13.7 Å³ per atom, and is listed with 2 atoms in its primitive cell. On its own mesh of k-points, that structure's gap is zero in r²SCAN.", "The relaxed crystal is itself among the listed phases, one from the Materials Project, and the Materials Project or the COD lists a sample in its space group.", "No lower state came from starting with parallel spins."]}, "run_times": {"relaxation_and_ground_state": ["r²SCAN single point, 4 runs (2 atoms): from 4 s (2,048 k-points, light settings) to 6 s (2,048 k-points, spin-polarised, light settings) on 4 vCPUs (AMD EPYC), summing to 21 s.", "r²SCAN relaxation, 2 runs (2 atoms): 9 s (3,456 k-points, 6 steps) and 9 s (8,788 k-points, 2 steps) on 4 vCPUs (AMD EPYC).", "r²SCAN single point with band energies (2 atoms, 13×13×13 k-mesh, bands at 288 k-points): 7 s on 4 vCPUs (AMD EPYC).", "Together these used 3.1 vCPU-minutes."]}}